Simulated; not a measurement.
{"formula": "KCo2CrCl8", "space_group": "R-3", "property": "refractive index and optical absorption", "method": {"name": "r²SCAN+U+rVV10 by independent particles, moved to HSE06's gap, without excitons, local fields, phonons or spin–orbit coupling", "program": "dft", "known_error": "We have no test on magnets, and in our tests on 54 other crystals with direct gaps over 1.2 eV, it missed the refractive index measured below the gap by 3% on average."}, "notes": ["In a magnet one shift for all transitions is crude, and those within an ion's own shell, which colour many such crystals, are missing.", "The onsets share the error of HSE06's gap. In our tests on 44 magnetic insulators of 3d metals, HSE06 missed the measured gap, mostly an edge of absorption, by 0.7 eV on average, and was usually too wide.", "Coordinates of k are in the reciprocal axes of the conventional cell.", "The remaining notes are on the crystal's structure and ground state.", "In our tests on five chlorides and bromides, the gap in r²SCAN with a U was up to 1.5 eV too narrow.", "r²SCAN+U+rVV10 can choose the wrong magnetic order, or give one to a crystal that really has none."], "caution": "The crystal's structure or ground state is in some doubt; see the notes after the results.", "values": {"refractive_index_at_long_wavelengths": 1.87, "electronic_permittivity": 3.51, "refractive_index_at_589_nm": 1.94, "refractive_index_at_589_nm_by_polarisation": {"across c": 1.93, "along c": 1.96}, "birefringence_at_long_wavelengths": 0.018, "birefringence_at_589_nm": 0.029, "abbe_number": 14, "onset_of_direct_absorption_at_1_per_μm_eV": 3.02, "onset_above_band_gap_eV": 0.03, "onset_of_direct_absorption_at_10_per_μm_eV": 3.28, "direct_absorption_at_589_nm_per_μm": 0, "efficiency_of_an_ideal_solar_cell_0.5_μm_thick_by_direct_absorption_percent": 4.2}, "structure": {"cell": {"a": 6.093, "c": 26.358}, "sites": [["K", "3a", 0, 0, 0], ["Co", "6c", 0, 0, 0.2426], ["Cr", "3b", 0, 0, 0.5], ["Cl", "6c", 0, 0, 0.3261], ["Cl", "18f", 0.0264, 0.327, 0.5519]], "relaxed_in": "r²SCAN+U+rVV10 (U = 2.3 eV on Co and 1 eV on Cr)", "starting_structure": "a calculated one from the Alexandria database"}, "ground_state": {"method": "r²SCAN+U+rVV10", "program": "dft", "energy_above_hull_meV_per_atom": 79, "magnetic_order": "ferrimagnetic", "kind_of_order_is_decided_in_this_method": false}, "notes_on_the_results": {"notes": ["Every transition is moved up by 0.97 eV, which makes the least direct gap 3.02 eV, as in HSE06. The band gap in HSE06 is 2.98 eV, and without phonons nothing is absorbed between the two.", "The transition across r²SCAN+U+rVV10's least direct gap, at a point near k = (0.57, −0.24, 1.42), is weak: its Kane energy 2|p|²/m is 0.02 eV, as a mean over polarisations (0.01 across c and 0.02 along c). No transition at that point up to 3.0 eV higher has a mean Kane energy of 1 eV.", "Up to 10 eV, the mean ε₂, smoothed by 0.1 eV, has peaks of 0.97 at 3.2 eV, 2.3 at 5.2 eV and 2.7 at 6.7 eV.", "Sunlight (AM1.5G) offers 1.9 mA/cm² above the band gap of 2.98 eV, of which a film 500 nm thick on a mirror, with no reflection at its front, absorbs 1.7. With only the radiative loss of a perfect absorber with that gap, a film's efficiency would be 4.2%.", "The remaining notes are on the crystal's structure and ground state.", "The magnetic order is undecided, since the lowest states are too close to rank with confidence."]}, "run_times": {"this_property": ["HSE06 single point with band energies (12 atoms, 32 k-points, bands at 2 k-points, spin-polarised): 34 s on 16 vCPUs (Intel Xeon).", "r²SCAN+U+rVV10 single point with independent-particle optics (12 atoms, 196 k-points, 126 bands, k·p interpolation between the k-points, spin-polarised): 22 s on 16 vCPUs (AMD EPYC).", "r²SCAN+U+rVV10 single point with independent-particle optics (12 atoms, 196 k-points, 1 k-point for the optics, 36 empty bands, spin-polarised): 24 s on 16 vCPUs (AMD EPYC).", "Together these used 21 vCPU-minutes."]}}